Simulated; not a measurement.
{"formula": "SrSnTeO6", "space_group": "P312", "property": "point defect", "of": {"defect": "La on Sr's site"}, "method": {"name": "HSE06 supercell at one k-point, with the atoms held where r²SCAN left them after a search in PBEsol, and corrected for its size", "program": "VASP 6.6.1, with our DFT code for the band gap and the permittivities, and pydefect 0.10.1 for the correction", "known_error": "Twenty donors' levels were 0.13 eV from measured ones on average, but the eight deeper than 0.1 eV were 0.3 off and the worst 1.2."}, "notes": ["Charges from +1 to −1 were calculated, in a supercell of 72 atoms whose images lie 10.6 Å apart. There, at one mean-value k-point, away from Γ, VASP relaxed nine defect structures with PBEsol, and then, with r²SCAN, the best at each charge that the defect held. A relaxation stops, often at its first step in the second functional, once it is predicted to gain under 4 meV more in the first or 8 meV in the second, and that gain is counted. One that runs out of steps may have up to 50 meV left. The size correction (after Kumagai and Oba) uses a static permittivity of 7.1 to 9.5 by axis.", "Only the nearest neighbours are listed, so longer bonds may be left out.", "The remaining notes are on the crystal's structure and ground state.", "The gap in r²SCAN is typically 20 to 30% too narrow, by our tests."], "caution": "Some of these results are doubtful; see the notes after them.", "structure": {"cell": {"a": 5.319, "c": 5.368}, "sites": [["Sr", "1a", 0, 0, 0], ["Sn", "1d", "1/3", "2/3", 0.5], ["Te", "1f", "2/3", "1/3", 0.5], ["O", "6l", 0.3847, 0.0186, 0.705]], "relaxed_in": "r²SCAN", "starting_structure": "a calculated one, made by putting other elements into a structure from the Materials Project or the Crystallography Open Database and relaxing it with the learned potential PET-OMat"}, "values": {"host_band_gap_eV": 4.59, "stable_charges": [1, 0], "further_charges_may_be_stable": true, "transition_levels": [{"charges": "+1/0", "above_valence_band_eV": null, "below_conduction_band_eV": null}]}, "ground_state": {"method": "r²SCAN", "program": "our DFT code", "energy_above_hull_meV_per_atom": 0, "magnetic_order": "none"}, "notes_on_the_results": {"notes": ["VASP then ran HSE06 on two of the defect's structures and on the perfect cell, with the atoms held. Those are the states that were stable in r²SCAN or might become so, with any other spin that lay lowest in PBEsol but that neither of the two could hold, and the hybrid hasn't tested any other charge. The valence-band top is the perfect cell's highest level, moved by r²SCAN's step from its k-point to the true top, and the gap of 4.6 eV is HSE06's by our DFT code. These values leave out spin–orbit coupling, which hardly changes the ground state's gap.", "As the Fermi level rises through the gap, the defect's charge goes from +1 to 0. (+1/0) isn't settled: at a charge of 0, the study in r²SCAN, with self-interaction taken out, traps its electron, and the hybrid binds it less than that study does, and by under 0.6 eV if at all, on a structure from that study. It isn't known whether the defect can turn negative.", "Counting from the valence-band top, the study from r²SCAN's energies, in the same gap, has (+1/0) at 3.91 eV. That study's energy at a charge of 0 isn't plain r²SCAN's, whose self-interaction tends to spread a carrier. The trapped electron's energy is taken from its orbital, as calculated in the same structure without that carrier. Not all of that study's levels are settled.", "At a charge of +1, it has 6 O at 2.49 Å, where Sr had 6 O at 2.55 Å.", "With self-interaction taken out, the study in r²SCAN traps an electron 0.68 eV from the conduction-band bottom, at a charge of 0. Methods can differ by half an eV or more on such a carrier, even on one structure.", "Where La has a partly filled d or f shell, its levels are less sure, since its structures and spins come from semilocal functionals, and a hybrid too can misplace such a shell. At a charge of −1 the extra electrons spread widely from each of the search's usual starting structures that settled in PBEsol, whose conduction band lies too low. So three distorted starting structures were relaxed again at a k-point where that band lies 0.65 eV higher. None gave a settled structure with those electrons localised in the gap. A DX centre isn't ruled out.", "These further numbers aren't settled. A state at a charge of 0 isn't counted, since a carrier is bound less than in r²SCAN with its self-interaction taken out. If it is counted, then by HSE06's own states, at +1 and 0, (+1/0) lies 0.02 eV below the conduction-band bottom.", "No starting structure put a second electron into the first one's distortion, so a state with two may lie lower than any here, which would deepen its level or add one.", "HSE06 often makes so wide a gap too narrow, by a few tenths of an eV or, in the widest, by over 2 eV, so levels may lie further from one edge or both than is given, and one just inside the true gap may be missed."]}, "run_times": {"this_property": ["Our DFT code, r²SCAN single point (9 atoms, 81 k-points): 8 s on 4 vCPUs (AMD EPYC).", "Our DFT code, HSE06 single point with band energies (9 atoms, 4×4×4 k-mesh, bands at 1 k-point): 14 s on 16 vCPUs (Intel Xeon).", "Our DFT code, r²SCAN single point with band energies (9 atoms, 6×6×6 k-mesh, bands at 4 k-points): 16 s on 4 vCPUs (Intel Xeon Platinum 8259CL).", "Our DFT code, r²SCAN DFPT Γ-point phonons, permittivity and Born charges with their ground state (9 atoms, 81 k-points, further k-points of its own for the field's response): 53 s on 4 vCPUs (Intel Xeon 6975P-C).", "pydefect, finite-size charge corrections, 12 runs: 2 to 3 s each on 4 vCPUs (AMD EPYC), summing to 31 s.", "Its runs, timed or not, include those on the perfect crystal, and the semilocal search for the defect's structures."]}}